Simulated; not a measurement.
{"formula": "CuMgCoF6", "space_group": "C2/c", "property": "dielectric response", "method": {"name": "r²SCAN+U (U = 2.3 eV on Co) finite displacements for the vibrations and the Born charges, by forces and Berry phases, and HSE06 perturbation theory for the electronic permittivity, at 0 K, in its magnetic order", "program": "dft", "known_error": "In our tests of this method on magnetic insulators in which HSE06 gave a value, most of them with a U, the electronic permittivity was typically 5% from the measured one (12 crystals, whose mean errors reached 10%), and the static one typically 7% (15, many measured at room temperature, whose mean errors reached 21%)."}, "notes": ["Perturbation theory here doesn't take r²SCAN with spin, so the electronic permittivity is HSE06's, on the same structure.", "The indices and the reflectance, at normal incidence, hold well below the gap and above the vibrations, and the polarisability is by Clausius and Mossotti's relation. A single permittivity is a mean over directions, and the single index and the reflectance follow from the mean electronic permittivity. The principal indices are listed lowest first, and the birefringence is their spread.", "Tensors have x along a and y in the plane of a and b, and a Born tensor is that of the atom at its site's listed position, with a row for each direction of the field. An element's sites are numbered in the structure's order.", "The listed frequencies are harmonic, at Γ and transverse, with each degenerate set given once. Stability away from Γ wasn't calculated.", "The remaining notes are on the crystal's structure and ground state.", "r²SCAN+U can choose the wrong magnetic order, or give one to a crystal that really has none."], "caution": "Some of these results are doubtful; see the notes after them.", "values": {"static_permittivity": 5.91, "electronic_permittivity": 2.31, "ionic_permittivity": 3.6, "refractive_index": 1.52, "principal_refractive_indices": [1.505, 1.52, 1.534], "birefringence": 0.029, "reflectance_below_the_gap": 0.043, "electronic_polarisability_Å3_per_formula_unit": 7.27, "static_permittivity_tensor": [[5.34, 0, 0.14], [0, 5.96, 0], [0.14, 0, 6.42]], "electronic_permittivity_tensor": [[2.35, 0, 0.01], [0, 2.31, 0], [0.01, 0, 2.27]], "born_charges_e": [{"site": "Cu", "mean": 2.2, "tensor": [[2.2, -0.35, -0.01], [0, 2.16, -0.01], [0.09, 0.14, 2.24]]}, {"site": "Mg", "mean": 2.09, "tensor": [[2.12, 0, -0.01], [0, 2.24, 0], [0.1, 0, 1.92]]}, {"site": "Co", "mean": 2.18, "tensor": [[2.23, 0, 0.08], [0, 2.23, 0], [0.06, 0, 2.08]]}, {"site": "F1", "mean": -1.06, "tensor": [[-1.07, -0.22, 0.34], [-0.08, -1.05, 0.3], [0.29, 0.42, -1.06]]}, {"site": "F2", "mean": -1.07, "tensor": [[-1.17, 0.03, -0.43], [0.08, -1.0, 0.01], [-0.46, 0.02, -1.05]]}, {"site": "F3", "mean": -1.1, "tensor": [[-1.02, 0.06, 0.06], [0.08, -1.26, 0.38], [0.04, 0.34, -1.02]]}], "infrared_active_frequencies_cm-1": [125, 137, 144, 163, 165, 178, 187, 225, 235, 239, 239, 261, 272, 293, 297, 315, 340, 348, 370, 381, 389, 396, 416, 447, 459, 497, 507], "permittivity_that_each_adds": [0.26, 0.0, 0.09, 0.26, 0.16, 0.32, 0.02, 0.04, 0.04, 0.26, 0.21, 0.03, 0.01, 0.05, 0.01, 0.09, 0.0, 0.05, 0.01, 0.09, 0.51, 0.56, 0.11, 0.26, 0.0, 0.02, 0.11], "other_optical_frequencies_cm-1": [42, 107, 113, 166, 182, 190, 203, 249, 252, 266, 273, 292, 306, 309, 318, 330, 345, 374, 400, 401, 412, 480, 492, 542], "highest_polar_longitudinal_frequency_cm-1": 594}, "structure": {"cell": {"a": 5.109, "b": 8.927, "c": 8.786, "beta": 91.08}, "sites": [["Cu", "4a", 0, 0, 0], ["Mg", "4e", 0, 0.3213, 0.25], ["Co", "4e", 0, 0.6545, 0.25], ["F", "8f", 0.1554, 0.1525, 0.375], ["F", "8f", 0.1718, 0.4864, 0.3708], ["F", "8f", 0.1814, 0.1826, 0.8654]], "relaxed_in": "r²SCAN+U (U = 2.3 eV on Co)", "starting_structure": "a calculated one from the Alexandria database"}, "ground_state": {"method": "r²SCAN+U", "program": "dft", "energy_above_hull_meV_per_atom": 59, "magnetic_order": "ferrimagnetic", "kind_of_order_is_decided_in_this_method": false}, "notes_on_the_results": {"notes": ["Of the 3.60 that the ions add to the mean permittivity, 0.56 comes from the vibration at 396 cm⁻¹ (kinetic energy 70% F and 19% Co), 0.51 from that at 389 cm⁻¹ (70% F, 15% Mg and 15% Co) and 0.32 from that at 178 cm⁻¹ (60% F and 37% Cu). The lowest vibration that adds 0.1 or more is at 125 cm⁻¹ (55% F and 44% Cu), and adds 0.26. The polar vibrations' mean frequency, weighted by what each adds and taken over inverse squares, is 226 cm⁻¹.", "The lowest optical vibration's kinetic energy is 69% F, 20% Co and 11% Mg, and the highest one's 53% F and 40% Mg.", "Where the gap without exact exchange is narrow or closed, as it is here, HSE06's electronic permittivity can be far off.", "Whether it has a gap depends on its magnetic state, since it is a metal in at least one other that was tried.", "The structure's symmetry forbids piezoelectricity.", "For comparison, the crystal was relaxed again and calculated wholly in PBEsol, with a U of 3.32 eV on Co and 7 eV on Cu. Its volume there is 0.2% larger. Its gap on the k-mesh is then 1.69 eV. That gives a mean electronic permittivity of 2.66 and a static one of 6.49, with the lowest vibration at 56 cm⁻¹. That relaxation, and any run in PBEsol with phonons or Berry phases, count in this record's times, but not in its values.", "The remaining notes are on the crystal's structure and ground state.", "The crystal's relaxation began in space group P-31c with 18 atoms in the primitive cell, and didn't keep that symmetry.", "The magnetic order is undecided, since the lowest states are too close to rank with confidence.", "The crystal has moments on Cu, which has no U, and in our tests on such compounds the gap in r²SCAN+U was typically a third of HSE06's."]}, "run_times": {"this_property": ["r²SCAN+U finite-difference Γ-point phonons with their ground state (18 atoms, 108 k-points, spin-polarised): 16 min on 16 vCPUs (Intel Xeon).", "r²SCAN+U single point with Berry-phase polarisation, 28 runs (18 atoms, 320 k-points, spin-polarised): 48 s to 3.4 min each on 16 vCPUs (Intel Xeon), summing to 62 min.", "HSE06 single point (18 atoms, 48 k-points, spin-polarised): 4.6 min on 16 vCPUs (Intel Xeon).", "HSE06 DFPT permittivity and Born charges with their ground state (18 atoms, 48 k-points, further k-points of its own for the field's response, spin-polarised): 6.8 min on 32 vCPUs (AMD EPYC).", "PBEsol+U single point, 2 runs (36 atoms, 24 k-points, spin-polarised): 27 to 39 s each on 4 vCPUs (Intel Xeon).", "PBEsol+U single point, 2 runs (spin-polarised): 16 s (18 atoms, 180 k-points) and 31 s (36 atoms, 90 k-points) on 16 vCPUs (AMD EPYC).", "PBEsol+U search for the lowest filling of the orbitals (36 atoms, 12 k-points, spin-polarised, light settings): 90 s on 16 vCPUs (AMD EPYC).", "PBEsol+U relaxation (36 atoms, 24 k-points, spin-polarised, 8 steps): 20 s on 16 vCPUs (AMD EPYC).", "PBEsol+U single point with band energies, 3 runs (18 atoms, 180 k-points, spin-polarised): from 14 s (bands at 61 k-points) to 21 s (bands at 80 k-points) on 16 vCPUs (AMD EPYC), summing to 52 s.", "PBEsol+U DFPT Γ-point phonons, permittivity and Born charges with their ground state (18 atoms, 75 k-points, spin-polarised): 20 min on 16 vCPUs (Intel Xeon).", "Together these used 32 vCPU-hours."]}}